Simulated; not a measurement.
{"formula": "SrY2InO", "space_group": "P4/mmm", "property": "plasma frequency and Fermi velocity", "method": {"name": "r²SCAN", "program": "The DFT code and BoltzTraP2 26.3.1", "known_error": "In our tests on 28 metals, its plasma frequencies missed the measured ones by 13% in the median and were mostly too high, most of all in the magnets Fe and FeSn, at 1.7 and 2.6 times the measured."}, "notes": ["BoltzTraP2 interpolated the bands from 180 irreducible k-points. The sums over the Fermi surface are at 300 K, without spin–orbit coupling. The plasma frequency is Drude's, unscreened. All electrons are taken to have one mean free path λ, which isn't calculated. Correlations that make electrons heavier are left out."], "values": {"plasma_frequency_eV": 2.96, "rms_fermi_velocity_1e5_m_per_s": 4.33, "resistivity_times_mean_free_path_1e-16_ohm_m2": 24.6, "lowest_plasma_frequency_eV": 2.44, "highest_plasma_frequency_eV": 3.19, "resistivity_times_mean_free_path_along_best_axis_1e-16_ohm_m2": 21.1, "resistivity_times_mean_free_path_along_worst_axis_1e-16_ohm_m2": 36.8}, "structure": {"cell": {"a": 4.83, "c": 5.033}, "sites": [["Sr", "1a", 0, 0, 0], ["Y", "2e", 0, 0.5, 0.5], ["In", "1c", 0.5, 0.5, 0], ["O", "1b", 0, 0, 0.5]], "relaxed_in": "r²SCAN", "starting_structure": "a calculated one from the Alexandria database"}, "ground_state": {"method": "r²SCAN", "program": "dft", "energy_above_hull_meV_per_atom": 101, "magnetic_order": "none"}, "notes_on_the_results": {"notes": ["The plasma frequency is 3.19 eV in the ab plane and 2.44 along c, with a root mean square of 2.96. On their own k-mesh, these sums have 0.42 states per eV and atom at the Fermi level.", "The resistivity times λ is 21.1 × 10⁻¹⁶ Ω m² in the ab plane and 36.8 along c, with a harmonic mean of 24.6."]}, "run_times": {"this_property": ["r²SCAN single point with band energies, 3 runs (5 atoms, 360 k-points): from 12 s (bands at 70 k-points) to 32 s (bands at 320 k-points) on 4 vCPUs (Intel Xeon), summing to 59 s.", "BoltzTraP2, band interpolation and Boltzmann transport, 2 runs (5 atoms, 3 bands): 2 s (70 irreducible k-points) and 2 s (180 irreducible k-points) on 4 vCPUs (AMD EPYC).", "Together these used 4.2 vCPU-minutes."]}}